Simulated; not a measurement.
{"title": "Dissociative adsorption, on bare Si(100), with buckled dimers (p(2×2)): Hf(NEtMe)₄ dissociates at its bond to NEtMe", "sort": "dissociative adsorption", "process": "Steps of this sort occur in chemical vapour and atomic layer deposition. These molecules and this surface are one of many combinations that were calculated for comparison, and need not be a working process.", "equation": "Hf(NEtMe)₄ → Hf(NEtMe)₃* + NEtMe*", "notation": "A star marks what is bound to the surface. NEtMe is ethylmethylamido.", "surface": "bare Si(100), with buckled dimers (p(2×2))", "molecules": ["Hf(NEtMe)₄, tetrakis(ethylmethylamido)hafnium (TEMAH)"], "series": [{"series": "on several surfaces: Hf(NEtMe)₄ dissociates at its bond to NEtMe", "what_changes": "the surface", "here": "bare Si(100), with buckled dimers (p(2×2))"}, {"series": "on bare Si(100), with buckled dimers (p(2×2)): M(NEtMe)₄ dissociates at its bond to NEtMe", "what_changes": "the central atom M", "here": "Hf"}, {"series": "on bare Si(100), with buckled dimers (p(2×2)): HfL₄ dissociates at its bond to L", "what_changes": "the ligand L", "here": "NEtMe"}], "method": {"slab": "The slab was cut from the bulk crystal, with 7 atomic layers and an H-capped back. The lowest 2 layers and their H are held. The cell has r²SCAN+rVV10's own lattice constants. The p(2×2) buckling stands in for the real face's closely related c(4×2). For this record DFT relaxed all but the 32 held atoms of the slab's 72 (Si₅₆H₁₆), in a periodic cell of 10.87 by 10.87 Å at 90° (1.18 nm²) that is 30 Å high.", "dft": "Plane-wave PAW DFT in our DFT code, with a cutoff of 510 eV (around which the plane waves fade out), a 2×2 mesh of k-points shifted from Γ by 0.5 and 0.5 of a step, Gaussian smearing of 0.01 eV and a dipole correction. Each gas is one molecule in a box, at the same cutoff. Structures were converged on r²SCAN+rVV10's own forces, to 0.03 eV/Å unless a doubt says otherwise, by our optimiser, in which a learned potential only chooses the next point. Each energy is then a single point with a search for lower electronic states, magnetic ones included. The values in HSE06-D3(BJ), rev-vdW-DF2 and RPBE are such single points on r²SCAN+rVV10's structures, and not those methods' own minima or saddles. RPBE has no dispersion term, so can put a state that dispersion binds, as it does a large adsorbed molecule, far too high.", "search": "Paths were searched with the potential PET-MAD (PET-MAD-S 1.6, learned from r²SCAN without spin), with D3(BJ) added. From 8 choices of reacting atoms it relaxed 272 poses with the bonds half made, tried to climb from 43 of them to saddles, and drove the bonds from 20 other starts, and found 11 paths, repeats included. The choices were of these sorts: with the molecule's Hf brought to a Si atom bonded to three Si, and its N to a Si atom bonded to three Si, across the bond between those; with the molecule's Hf brought to a Si atom bonded to three Si, and its N to a Si atom bonded to three Si. A second learned potential made 179 further searches for saddles and relaxed 200 poses of the adsorbed gas. The path that is given began as the second potential's proposal. 6 of the lowest paths were then tried in DFT. The record gives one that runs downhill from the gas if there is one, and otherwise the lowest, preferring those without side reactions. Each saddle has a negative curvature in DFT, and was followed down on both sides. A lower path, or another reaction altogether, may exist. Any barrier between the gas and the path's start wasn't searched for in DFT.", "zero_point_terms": "They are harmonic, from the vibrations of 19 atoms at and around the reacting bonds, with all the others held. Each is for r²SCAN+rVV10's own states, and needn't suit a method whose value is between others. None is given for a value whose free molecule isn't wholly among those atoms.", "warnings": "The optimiser's points go through the program's interface for dynamics, which can warn of a trajectory's energy whenever the search jumps to an unrelated structure. A real change of electronic state at a given structure shows against its single point, and is then listed as a doubt."}, "known_errors": ["This sort of step missed our check against measurements. Against 2 measured activation energies of water's and methanol's sticking on Si(001), with zero-point terms added, r²SCAN+rVV10 was off by 0.45 eV on average (123% of their mean size), and too low in each. On the same structures the error was 0.27 eV (74%) in HSE06-D3(BJ), 0.33 eV (92%) in rev-vdW-DF2, 0.15 eV (40%) in RPBE. An apparent activation energy of sticking is only a rough measure of the saddle's energy from the gas. No precursor was checked.", "In 97 random steps of this kind, searched with one potential, a second search with twice the tries found a path more than 0.1 eV lower, or one with no barrier, in 16, where barriers averaged 0.9 eV. Three slower ones hadn't ended, and neither search can find a mechanism that wasn't among its routes.", "On our structures, mostly of non-metals, VASP's single points repeated 133 of r²SCAN+rVV10's barriers to 0.008 eV on average (1% of their mean size), and 159 reaction energies to 0.012 eV (1%). A finer k-mesh moved such values by under 0.01 eV on average (under 1%), and by 0.17 eV at most.", "Energies are electronic ones, extrapolated to no smearing, with no zero-point, thermal or entropy terms and no spin–orbit coupling. They hold for this slab and coverage, and the slab's size wasn't varied for this case."], "doubts": ["Some of these results are doubtful; see the notes after them."], "reacting_bonds": {"site_and_mechanism": "with the molecule's Hf brought to a Si atom bonded to three Si, and its N to a Si atom bonded to three Si", "bonds_to_break": ["Hf73–N88"]}, "outcome": "One saddle was found on the path.", "values": [{"quantity": "barrier"}, {"quantity": "saddle's energy from the gas"}, {"quantity": "reverse barrier, with further reactions"}, {"quantity": "adsorption energy", "definition": "The energy of the adsorbed complex less that of the reactants apart. It's negative where the gas binds, before it reacts. Only places near the reacting sites were searched.", "eV": {"r²SCAN+rVV10": -4.19, "HSE06-D3(BJ)": -4.4, "rev-vdW-DF2": -3.75, "RPBE": -1.06}, "agreement": "The slab's 3 methods with dispersion agree on the sign, and span 0.65 eV, or 16% of r²SCAN+rVV10's value. RPBE, without dispersion, has the same sign as r²SCAN+rVV10."}, {"quantity": "reaction energy, with further reactions"}, {"quantity": "reaction energy to the lowest product found", "definition": "The same equation's energy, to the lowest product of a separate search over sites and conformers, which a learned potential proposed and DFT relaxed. No path to that product was calculated. This case's series take this value. Its route or site, before it relaxed: with the molecule's Hf brought to a Si atom bonded to three Si, and its N to a Si atom bonded to three Si. In it Si49 is bonded to N76, Si41, Si48 and Si52; Si50 is bonded to Si41, Si53, Si42 and Hf73; Hf73 is bonded to N100, N88, N112, Si50, C99 and Si42; N76 is bonded to C77, C75 and Si49.", "eV": {"r²SCAN+rVV10": -4.13, "HSE06-D3(BJ)": -4.44, "rev-vdW-DF2": -3.73, "RPBE": -1.25}, "agreement": "The slab's 3 methods with dispersion agree on the sign, and span 0.71 eV, or 17% of r²SCAN+rVV10's value. RPBE, without dispersion, has the same sign as r²SCAN+rVV10."}], "notes": ["The first search's path had its top at -2.34 eV from the reactants apart in r²SCAN+rVV10, and a saddle at which none of the step's bonds was clearly changing. So the search was repeated from another seed. That gave a path whose saddles and end reach -3.49 eV, and whose last energy, with any further reactions, is -3.62 eV. It was less sound or not clearly better, so this record gives the first. The first's last energy is -3.75 eV.", "No rate is given, since the barrier or the vibrations that were calculated don't support one.", "HSE06-D3(BJ)'s values are less sure, since the program warned of the surface before the step, the saddle, the path's end and the adsorbed complex (dispersion reference change)."], "states": {"about": "All of these are r²SCAN+rVV10's, unless a key names another method. An atom's number is its place in the cell, and a bonded neighbour is any atom within about 1.3 times the sum of the covalent radii, which at a saddle can be a mere contact. Energies count from the surface before the step, with any arriving gas far away. An imaginary wavenumber is from DFT's curvature along a direction that the optimiser's model gave, so its size is a lower limit. Bader's charges are left out where their basins were doubtful, and on a slab with covalent bonds between like atoms, where their signs can mislead. Löwdin's are on another scale, and are too positive by the electrons that their orbitals miss, as their mean shows. A slab's gap and edges are those of the whole thin slab at its k-points, surface states and underside included, so they aren't the material's own. Those points omit Γ, so they can overstate even the slab's gap, and serve only to compare states. Where a molecule has no bound empty level, its LUMO is a state of its box. The dipole is the whole cell's, and is positive where its positive end is on top.", "in_order": [{"state": "the surface before the step", "is": "a minimum", "bonded_neighbours_Å": {"Si49": "Si41 2.33, Si48 2.33, Si52 2.34", "Si56": "Si51 2.34, Si48 2.39, Si47 2.39"}, "loewdin_charges_e": {"Si49": 0.24, "Si56": -0.12, "mean of all atoms": 0.04}, "gap_eV": {"r²SCAN+rVV10": 0.45, "HSE06-D3(BJ)": 0.81}, "band_edges_from_the_vacuum_eV": {"r²SCAN+rVV10": {"highest_filled": -5.35, "lowest_empty": -4.9}, "HSE06-D3(BJ)": {"highest_filled": -5.51, "lowest_empty": -4.7}}, "dipole_e_Å": -0.23}, {"state": "the arriving gas", "is": "a molecule of HfC₁₂H₃₂N₄", "lengths_Å": {"Hf73–N88": 2.03}, "bonded_neighbours_Å": {"Hf73": "N88 2.03, N76 2.04, N112 2.05, N100 2.05", "N88": "C87 1.45, C89 1.45, Hf73 2.03"}, "loewdin_charges_e": {"Hf73": 1.3, "N88": -0.44, "mean of all atoms": 0.03}, "homo_lumo_gap_eV": {"r²SCAN+rVV10": 4.32, "HSE06-D3(BJ)": 4.77}}, {"state": "the adsorbed complex", "is": "a minimum off the path, the lowest that was found with the gas whole, which may lie at another site", "energy_eV": -4.19, "lengths_Å": {"Hf73–N88": 2.04, "N76–Si51": 1.87, "N112–Si49": 1.88}, "bonded_neighbours_Å": {"Si49": "N112 1.88, Si48 2.34, Si41 2.38, Si52 2.40", "Si51": "N76 1.87, Si43 2.34, Si46 2.38, Si56 2.39", "Hf73": "N88 2.04, N100 2.05, N76 2.37, N112 2.37, Si52 2.98, Si56 3.14", "N76": "C77 1.49, C75 1.49, Si51 1.87, Hf73 2.37", "N88": "C89 1.45, C87 1.46, Hf73 2.04", "N112": "C113 1.48, C111 1.50, Si49 1.88, Hf73 2.37"}, "loewdin_charges_e": {"Si49": 0.37, "Si51": 0.37, "Hf73": 1.27, "N76": -0.41, "N88": -0.4, "N112": -0.41, "mean of all atoms": 0.04}, "gap_eV": {"r²SCAN+rVV10": 0.65, "HSE06-D3(BJ)": 1.01}, "dipole_e_Å": 0.83, "other_bonds_since_the_reactants": "Si49–N112, Si51–N76, Si52–Hf73 and Si56–Hf73 formed"}, {"state": "the path's start", "is": "a minimum", "energy_eV": -2.63, "lengths_Å": {"Hf73–Si49": 3.74, "N88–Si56": 3.3, "Hf73–N88": 2.02}, "other_bonds_since_the_reactants": "Si49–N100 and Si56–Hf73 formed"}, {"state": "the saddle", "is": "a saddle", "energy_eV": -2.34, "lengths_Å": {"Hf73–Si49": 3.47, "N88–Si56": 2.73, "Hf73–N88": 2.07}, "angles_deg": {"N88–Hf73–Si49": 114, "Hf73–N88–Si56": 79}, "imaginary_wavenumber_per_cm": 55, "bonded_neighbours_Å": {"Si49": "N100 1.88, Si48 2.37, Si41 2.39, Si52 2.42", "Si56": "Si51 2.23, Si48 2.33, Si47 2.33, Hf73 3.10", "Hf73": "N112 2.01, N76 2.05, N88 2.07, N100 2.30, Si56 3.10", "N88": "C89 1.46, C87 1.46, Hf73 2.07"}, "loewdin_charges_e": {"Si49": 0.36, "Si56": -0.01, "Hf73": 1.28, "N88": -0.35, "mean of all atoms": 0.04}, "gap_eV": {"r²SCAN+rVV10": 0.28, "HSE06-D3(BJ)": 0.56}, "dipole_e_Å": 0.82, "other_bonds_since_the_reactants": "Si49–N100 formed"}, {"state": "the path's end", "is": "a minimum", "energy_eV": -3.75, "lengths_Å": {"Hf73–Si49": 3.35, "N88–Si56": 1.77, "Hf73–N88": 3.9}, "bonded_neighbours_Å": {"Si49": "N100 1.83, Si48 2.38, Si52 2.39, Si41 2.40", "Si56": "N88 1.77, Si48 2.34, Si47 2.36, Si51 2.39", "Hf73": "N112 2.01, N76 2.05, N100 2.56, Si52 2.75, Si51 2.75, C113 2.79", "N88": "C89 1.45, C87 1.47, Si56 1.77"}, "loewdin_charges_e": {"Si49": 0.4, "Si56": 0.45, "Hf73": 1.06, "N88": -0.43, "mean of all atoms": 0.04}, "gap_eV": {"r²SCAN+rVV10": 0.77, "HSE06-D3(BJ)": 1.13}, "dipole_e_Å": 0.63, "other_bonds_since_the_reactants": "Si49–N100, Si51–Hf73 and Si52–Hf73 formed, and Hf73–N100 parted"}]}, "structures": {"about": "Positions in Å of the reacting groups and the atoms that hold them, with the vacuum along +z. The slab is periodic in its plane, so two bonded atoms may be printed a cell apart. The minima and saddles are r²SCAN+rVV10's.", "the path's start": "Si41 4.17 6.69 13.84; Si47 -1.21 1.40 13.80; Si48 1.45 3.95 13.69; Si49 3.27 4.75 14.96; Si51 2.10 0.66 14.42; Si52 5.05 3.10 15.19; Si56 0.56 2.28 15.12; Hf73 1.21 3.48 17.82; C74 3.03 5.49 21.23; C75 2.39 4.24 20.63; N76 1.34 4.47 19.64; C77 0.30 5.33 20.19; H78 3.41 6.17 20.47; H79 2.31 6.05 21.83; H80 3.85 5.21 21.88; H81 1.99 3.64 21.46; H82 3.18 3.63 20.17; H83 -0.58 5.29 19.56; H84 0.01 5.01 21.20; H85 0.61 6.38 20.27; C86 -2.66 5.12 17.63; C87 -1.73 4.12 16.96; N88 -0.81 3.46 17.88; C89 -1.48 2.60 18.83; H90 -2.13 6.00 18.00; H91 -3.20 4.66 18.47; H92 -3.43 5.46 16.93; H93 -2.33 3.36 16.43; H94 -1.14 4.63 16.19; H95 -2.20 1.94 18.33; H96 -2.04 3.16 19.60; H97 -0.76 1.97 19.35; C98 2.28 7.49 17.14; C99 1.67 6.16 16.76; N100 2.62 4.99 16.70; C101 3.79 5.15 17.62; H102 3.09 7.77 16.46; H103 2.68 7.48 18.16; H104 1.51 8.25 17.09; H105 0.87 5.94 17.50; H106 1.18 6.23 15.79; H107 4.32 4.20 17.69; H108 3.44 5.44 18.61; H109 4.50 5.90 17.25; C110 3.22 -0.09 17.44; C111 3.23 1.37 17.87; N112 2.04 1.80 18.57; C113 1.81 1.09 19.81; H114 4.08 -0.31 16.79; H115 2.30 -0.32 16.90; H116 3.27 -0.76 18.30; H117 3.36 2.00 16.96; H118 4.13 1.56 18.48; H119 2.73 1.01 20.40; H120 1.43 0.07 19.64; H121 1.08 1.62 20.42", "the saddle": "Si41 4.21 6.70 13.82; Si47 -1.30 1.30 13.70; Si48 1.51 4.03 13.70; Si49 3.38 4.76 14.95; Si51 2.20 0.54 14.56; Si52 5.10 3.09 15.19; Si56 0.64 2.12 14.70; Hf73 1.59 3.16 17.46; C74 2.68 4.93 21.21; C75 2.38 3.70 20.36; N76 1.33 3.88 19.37; C77 0.09 4.31 20.00; H78 2.90 5.80 20.58; H79 1.84 5.19 21.85; H80 3.55 4.75 21.85; H81 2.10 2.87 21.04; H82 3.30 3.37 19.86; H83 -0.75 4.11 19.35; H84 -0.07 3.76 20.94; H85 0.08 5.38 20.25; C86 -2.24 4.72 17.37; C87 -1.24 4.03 16.45; N88 -0.43 2.98 17.06; C89 -1.22 1.84 17.50; H90 -1.75 5.38 18.09; H91 -2.85 3.99 17.91; H92 -2.93 5.33 16.78; H93 -1.79 3.59 15.60; H94 -0.58 4.78 16.01; H95 -2.05 1.65 16.81; H96 -1.65 2.00 18.50; H97 -0.61 0.93 17.54; C98 2.41 7.48 17.11; C99 1.79 6.13 16.84; N100 2.76 4.99 16.71; C101 3.90 5.14 17.66; H102 3.17 7.74 16.36; H103 2.89 7.53 18.09; H104 1.63 8.24 17.07; H105 1.08 5.90 17.66; H106 1.21 6.17 15.91; H107 4.46 4.21 17.71; H108 3.52 5.40 18.65; H109 4.59 5.92 17.33; C110 4.20 -0.28 17.64; C111 3.90 1.14 18.08; N112 2.48 1.48 18.15; C113 1.74 0.64 19.06; H114 5.27 -0.42 17.52; H115 3.72 -0.51 16.68; H116 3.85 -1.02 18.37; H117 4.39 1.83 17.38; H118 4.36 1.32 19.07; H119 2.31 0.45 19.98; H120 1.48 -0.33 18.62; H121 0.80 1.13 19.36", "the path's end": "Si41 4.19 6.68 13.84; Si47 -1.28 1.29 13.57; Si48 1.45 4.01 13.75; Si49 3.39 4.70 14.95; Si51 2.21 0.56 15.11; Si52 5.12 3.05 14.96; Si56 0.48 2.19 14.86; Hf73 3.56 2.05 16.99; C74 3.98 3.24 21.03; C75 3.73 2.02 20.14; N76 2.96 2.29 18.94; C77 1.56 2.54 19.25; H78 4.61 3.97 20.52; H79 3.05 3.73 21.32; H80 4.49 2.94 21.95; H81 3.21 1.25 20.74; H82 4.70 1.61 19.85; H83 1.00 2.74 18.34; H84 1.11 1.66 19.74; H85 1.42 3.39 19.93; C86 -1.66 4.28 17.68; C87 -1.26 3.68 16.34; N88 -0.26 2.61 16.42; C89 -0.77 1.45 17.13; H90 -0.78 4.61 18.24; H91 -2.22 3.57 18.30; H92 -2.30 5.14 17.50; H93 -2.17 3.30 15.83; H94 -0.86 4.47 15.69; H95 -1.65 1.02 16.62; H96 -1.08 1.71 18.15; H97 -0.01 0.67 17.19; C98 1.84 6.68 17.16; C99 1.93 5.17 17.31; N100 3.17 4.57 16.76; C101 4.32 5.10 17.53; H102 1.96 6.98 16.12; H103 2.59 7.21 17.75; H104 0.86 7.03 17.48; H105 1.87 4.90 18.37; H106 1.09 4.69 16.81; H107 5.24 4.58 17.23; H108 4.15 4.92 18.59; H109 4.48 6.16 17.35; C110 7.17 -0.49 17.75; C111 6.44 0.85 17.82; N112 5.02 0.78 17.51; C113 4.35 -0.39 18.06; H114 8.23 -0.36 17.95; H115 7.06 -0.95 16.76; H116 6.79 -1.20 18.48; H117 6.89 1.57 17.12; H118 6.59 1.26 18.83; H119 4.55 -0.52 19.14; H120 4.64 -1.31 17.54; H121 3.26 -0.30 17.94"}, "notes_on_the_results": {"doubts": ["The path's start lies 1.56 eV above the adsorbed complex. No path up to it was converged, so a higher saddle may lie there. Or a much easier way may start from that complex.", "The program warned of the lowest product in HSE06-D3(BJ) (dispersion reference change).", "By the path's end, Si49–N100, Si51–Hf73 and Si52–Hf73 formed, and Hf73–N100 parted too. The equation doesn't show that, and the energies include it.", "In the saddle the molecule comes within 2.5 Å of its periodic image, so the values are those of a crowded layer.", "At the saddle none of the step's own bonds is clearly forming or breaking: each is either well beyond a bond's length or little changed by the unstable mode, in which N88 moves most. So it's either a very loose saddle or that of another motion on the way, such as a group's turning. Values that rest on it are this path's, and a better path may lie lower."]}, "run_times": ["search for the step's paths with the learned potential PET-MAD and D3(BJ), 2 runs (121 atoms): 5,880 to 17,038 s each on 16 vCPUs (Intel Xeon).", "first guesses at the step's saddles with the learned potential PET-MAD and D3(BJ), 2 runs (121 atoms): 557 to 1,357 s each on 16 vCPUs (AMD EPYC).", "searches for saddles and their ends with a learned potential, and not DFT, 6 runs (121 atoms): 17 to 827 s each on one shared H100.", "turning groups about their bonds, with no energies, 2 runs: 3 to 4 s each on 4 vCPUs (AMD EPYC, Intel Xeon).", "relaxations with a learned potential, and not DFT, 3 runs (121 atoms): 23 to 77 s each on one shared H100.", "checks of the proposed structures with the learned potential PET-MAD and D3(BJ), 3 runs (121 atoms): 24 to 353 s each on 8 vCPUs (AMD EPYC, Intel Xeon).", "r²SCAN+rVV10 relaxation in our DFT code, with the learned potential PET-MAD choosing the steps, 13 runs (72 to 121 atoms): 44 to 303 s each on 16 vCPUs (AMD EPYC).", "r²SCAN+rVV10 single point in our DFT code, with a search for lower electronic states, 19 runs (72 to 121 atoms): 118 to 293 s each on 16 vCPUs (AMD EPYC, Intel Xeon).", "r²SCAN+rVV10 relaxation of a molecule in our DFT code, with the learned potential PET-MAD choosing the steps (49 atoms): 59 s on 16 vCPUs (AMD EPYC).", "r²SCAN+rVV10 single point of a molecule in our DFT code, with a search for lower electronic states (49 atoms): 69 s on 16 vCPUs (AMD EPYC).", "r²SCAN+rVV10 search for saddles and their ends in our DFT code, with the learned potential PET-MAD choosing the steps, 2 runs (121 atoms): 1,367 to 2,487 s each on 16 vCPUs (AMD EPYC).", "search for the lowest product with the learned potential PET-MAD and D3(BJ) (121 atoms): 716 s on 16 vCPUs (AMD EPYC).", "rev-vdW-DF2 single point in our DFT code, with a search for lower electronic states, 2 runs (72 to 121 atoms): 65 to 130 s each on 16 vCPUs (AMD EPYC).", "RPBE single point in our DFT code, with a search for lower electronic states, 2 runs (72 to 121 atoms): 58 to 154 s each on 16 vCPUs (AMD EPYC).", "HSE06-D3(BJ) single point in our DFT code, with a search for lower electronic states, 2 runs (72 to 121 atoms): 18 to 20 s each on one H200.", "rev-vdW-DF2 single point of a molecule in our DFT code, with a search for lower electronic states (49 atoms): 48 s on 16 vCPUs (AMD EPYC).", "RPBE single point of a molecule in our DFT code, with a search for lower electronic states (49 atoms): 21 s on 16 vCPUs (AMD EPYC).", "HSE06-D3(BJ) single point of a molecule in our DFT code, with a search for lower electronic states (49 atoms): 12 s on one H200.", "rev-vdW-DF2 single points on 3 structures in our DFT code, with a search for lower electronic states, 2 runs (121 atoms): 332 to 418 s each on 16 vCPUs (AMD EPYC).", "RPBE single points on 3 structures in our DFT code, with a search for lower electronic states, 2 runs (121 atoms): 269 to 459 s each on 16 vCPUs (AMD EPYC).", "HSE06-D3(BJ) single points on 3 structures in our DFT code, with a search for lower electronic states, 2 runs (121 atoms): 47 to 51 s each on one H200.", "r²SCAN+rVV10 force constants by finite differences in our DFT code, 7 runs (49 to 121 atoms): 337 to 1,751 s each on 16 vCPUs (AMD EPYC, Intel Xeon)."]}